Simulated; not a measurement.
{"formula": "La2Co2Ga", "space_group": "Immm", "property": "magnetocrystalline anisotropy and orbital moments", "method": {"name": "r²SCAN with spin–orbit coupling, in the projected form, by second variation, summed by tetrahedra", "program": "dft", "known_error": "On 20 ferromagnetic metals in our tests, given their measured structures and orders, it had the measured easy direction for 16 and the anisotropy constant within a factor of two for 10, but another order can reverse its sign. r²SCAN has no unique form for spins that can tilt. On 60 random magnets with small cells, in the DFT code but with smearing, older PAW data and coarser k-meshes, the spin–orbit part in its multicollinear form, which we trust less, differed from the projected form's by a median of 21%, and had the other sign for 6. In the projected form, second variation came within 10% of self-consistent runs for 56 of the 58 of those that had both."}, "notes": ["In the calculated order, spins are opposed in all of the Co–Co pairs at 2.61 Å and in none at 3.17 Å. The real crystal's pattern can be another.", "The anisotropy is for 0 K, and includes the dipolar energy. We haven't tested the orbital moments against measurements.", "The remaining notes are on the crystal's structure and ground state.", "r²SCAN puts the magnetic metals Cr, Fe and Co too low in energy beside many of their compounds, so one that has been made can seem unstable, most of all where that element is among its competing phases.", "r²SCAN can give a metal moments that are too large, or that the real one lacks, and can choose the wrong order."], "caution": "The crystal's structure or ground state is in some doubt; see the notes after the results.", "structure": {"cell": {"a": 4.21, "b": 5.775, "c": 8.6}, "sites": [["La", "4i", 0, 0, 0.3082], ["Co", "4g", 0, 0.2259, 0], ["Ga", "2b", 0, 0.5, 0.5]], "relaxed_in": "r²SCAN", "starting_structure": "a guess, made by putting other elements into another crystal's structure, and relaxing or resizing it with learned potentials"}, "values": {"anisotropy_constant_MJ_per_m3": 0.36, "anisotropy_energy_meV_per_magnetic_atom": 0.12, "easy_axis": "c", "hard_axis": "[0.29 1 0]", "direction_is_clear_of_the_k_point_error": true, "orbital_moments_μB": {"spins along c": {"Co": 0.077}, "spins along [1 −0.15 0]": {"Co": 0.065}}}, "ground_state": {"method": "r²SCAN", "program": "dft", "energy_above_hull_meV_per_atom": 148, "magnetic_order": "antiferromagnetic"}, "notes_on_the_results": {"notes": ["Spin–orbit coupling is added to the collinear state by second variation. In r²SCAN the spin moments within atomic spheres are Co ±1.24 μB.", "The easiest direction is c. Spins along [1 −0.15 0] cost 0.116 meV per magnetic atom more, and along [0.29 1 0], the hardest, 0.154. The barrier between the first two is K = 0.357 MJ/m³, to within about 0.016 from the k-points and how they are summed. The order has less symmetry than the crystal, and this is for the domain whose spins are reversed by the shortest step along [1 −1 1] and kept by that along [111].", "In meV per magnetic atom, the energy along [1 −0.15 0] less that along c is made of +0.104 from spin–orbit coupling in second variation with smearing, +0.011 from removing the smearing and +0.002 from the dipolar fields between the atoms (without a sample's shape). Half the change in each element's spin–orbit energy is La +0.048, Co +0.016, Ga +0.039. That splits what two elements cause together equally between them, and would add up to the first part if second order were exact.", "Orbital moments are means over a site's atoms, projected on orthogonalised (Löwdin) atomic orbitals, in second variation, and positive where parallel to the atom's spin.", "The dipolar part is summed over the spin density of the run without spin–orbit coupling. It leaves out each atom's field on itself, taking an atom to be all the points that lie nearest to it.", "In its projected form, r²SCAN sees the spin density only along the direction that is being tested, so a tilt of the spins away from that direction has no exchange field.", "The finest k-mesh has 1,728 points. The directions' energies are summed on it by tetrahedra, which have no smearing but converge more slowly with the k-mesh. The density, the spin and orbital moments and the elements' shares have a Gaussian smearing of 0.1 eV. The PAW data and the cutoff, of 561 eV, are the defaults of the DFT code.", "The remaining notes are on the crystal's structure and ground state.", "Another structure of this formula, one from Alexandria in space group C2/c, lies 30 meV per atom below the crystal.", "In its magnetic order, a distortion strains the crystal by up to 0.5% and shifts atoms by up to 0.01 Å, which is averaged out in the structure that is given."]}, "run_times": {"this_property": ["r²SCAN single point (10 atoms, 216 k-points, spin-polarised): 86 s on 8 vCPUs (Intel Xeon).", "NumPy and SciPy, dipolar sum over the spin density: 9 s on 8 vCPUs (Intel Xeon).", "r²SCAN single point with force-theorem magnetic anisotropy, continued from the converged state (10 atoms, 216 k-points, 1,728-point k-mesh for the non-self-consistent bands, spin-polarised): 18 min on 8 vCPUs (Intel Xeon).", "Together these used 2.6 vCPU-hours."]}}